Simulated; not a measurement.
{"formula": "Sc2CoRu5B2", "space_group": "P4/mbm", "property": "magnetic ground state among collinear orders", "method": {"name": "r²SCAN", "program": "dft", "known_error": "On metals of V to Ni other than oxides and halides in our tests, it told rightly whether a magnet has a net moment or is an antiferromagnet in 82 of 96, made strong magnets' net moments 14% too large on average, and gave moments to 13 of 22 that have no magnetic order. Its competing phases and elements may have used any of our builds. Put on one zero, their energies agreed within 0.13 meV per atom in nine of ten, but about one magnetic run in fifty ended in another state."}, "notes": ["The moments are spins alone, and a site's is that within a sphere whose radius is about 0.4 of its atom's shortest bond.", "A label such as Ru2 counts that element's sites, in the structure's order.", "r²SCAN puts the magnetic metals Cr, Fe and Co too low in energy beside many of their compounds, so one that has been made can seem unstable, most of all where that element is among its competing phases.", "Plain r²SCAN's moments in the antiferromagnetic metals that we tested were about right where the measured ones are large, but 1 to 2 μB too high where those are about 2 μB or less. Plain r²SCAN also gives moments, small or large, to many metals that have no magnetic order."], "caution": "Some of these results are doubtful; see the notes after them.", "values": {"magnetic_order": "antiferromagnetic", "kind_of_order_is_decided_in_this_method": false, "net_moment_μB_per_formula_unit": 0.0, "site_moments_μB": {"Co": [2.13, -2.13], "Ru2": [0.23, -0.23]}, "list_of_orders": [{"order": "the ground state's order (spins opposed in none of the Co–Co pairs at 3.01 Å and all at 6.54 Å)", "energy_meV_per_magnetic_atom": -7.5}, {"order": "spins opposed in none of the Co–Co pairs at 3.01 Å and half at 6.54 Å", "energy_meV_per_magnetic_atom": -3.7}, {"order": "parallel spins", "energy_meV_per_magnetic_atom": 0}, {"order": "spins opposed in all of the Co–Co pairs at 3.01 Å and all at 6.54 Å", "energy_meV_per_magnetic_atom": 13.3}]}, "structure": {"cell": {"a": 9.247, "c": 3.007}, "sites": [["Sc", "4g", 0.1735, 0.6735, 0], ["Co", "2a", 0, 0, 0], ["Ru", "2c", 0, 0.5, 0.5], ["Ru", "8j", 0.0724, 0.2121, 0.5], ["B", "4g", 0.375, 0.875, 0]], "relaxed_in": "r²SCAN", "starting_structure": "a calculated one from the Alexandria database"}, "ground_state": {"method": "r²SCAN", "program": "dft", "energy_above_hull_meV_per_atom": 17}, "notes_on_the_results": {"notes": ["By their coarse meshes of k-points, the list's energies can be several meV off.", "The magnetic order is undecided, since the lowest states are too close to rank with confidence. One of them has a net moment of 3.4 μB per formula unit, and the values are for another. Spins are parallel out to 6.01 Å, and opposed in all of the Co–Co pairs at 6.54 Å and in all at 7.20 Å. The spins form alternating (100) layers, 4.6 Å apart.", "This is the lowest state found from 11 collinear starts. The list's distances and energies, per Co, are from rougher runs with fewer k-points, on the structure relaxed from parallel spins. With the two compared states relaxed and with the full k-points, this state lies 0.9 meV per Co below parallel spins. The list leaves out further states, from +16.1 up."]}}